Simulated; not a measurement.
{"material": "amorphous Sc₀.₆Zr₀.₄O₁.₇ on Si", "family": "amorphous insulators on silicon, germanium and other cubic channels", "design": {"channel": "Si", "host": "Sc", "guest": "Zr", "share": 0.4, "nitrogen": 0}, "what": "one cell of amorphous Sc₀.₆Zr₀.₄O₁.₇", "formula": "Sc24Zr16O68", "method": "Quenched from the melt with the learned potential PET-MAD, which also gave the vibrations, and relaxed with its cell in r²SCAN (our DFT code). The gap with vibrations is from one snapshot, so its difference from the gap at rest is noisy. A gap is at Γ. It passes over one filled level for every 20 anions, and up to as many empty ones that are spread over fewer than ten atoms. The optical permittivity is from r²SCAN in VASP.", "check_against_measurements": {"summary": "This method failed its check, against internal photoemission from one group on 12 channels and photoemission from seven groups on silicon. Between channels, a change in the insulator's conduction edge over the channel's valence edge was 0.68 eV off (root mean square), where 0.5 was allowed and predicting no change gives 0.70. A change of insulator was 0.69 eV off for electrons, against 0.64, and 0.87 for holes, against 0.92. Without silica, both were about twice as far off as predicting no change. Against internal photoemission, the conduction edges of insulators other than silica lay 0.5 eV too low on silicon, on average, and 0.5 eV too high on germanium. Barriers for holes were 0.7 eV too high on average, and Al₂O₃'s and HfO₂'s on silicon 0.9 to 2.3 eV too high. Nine of the alloy channels weren't compared, SiGe among them. The channel's gap, which the barrier for electrons subtracts, is unchecked, as are the density, the permittivity and the bonds.", "properties": {}}, "caveats": ["By our own rule, a cell is partly crystallised if its cations' strongest Bragg peak is over half a perfect crystal's. Glassy ones have 0.15 to 0.4 of it, and some lie between.", "The hybrid's gaps of these glasses can miss those of real films by about 2 eV either way. Silica's is 9.9 eV against a measured 8.9 (Afanas'ev and Stesmans, 2000)."], "quench_ps": 13.8, "partly_crystallised": false, "density_g_cm3": 4.552, "optical_permittivity_zz": 4.492, "gap_ev": {"r2scan": 4.179, "hse06": 5.314, "dielectric_dependent_pbe0": 5.815, "dielectric_dependent_pbe0_with_vibrations": 5.659}, "cations": {"Sc": {"anions_around": 6.292, "median_bond_angstrom": 2.126}, "Zr": {"anions_around": 6.562, "median_bond_angstrom": 2.146}}, "largest_force_left_ev_angstrom": 0.041, "structure_from_learned_potential": {"lattice_angstrom": [[10.968, 0.0, 0.0], [0.0, 10.968, 0.0], [0.0, 0.0, 10.968]], "sites_fractional": [["Zr", 0.8772, 0.3584, 0.4153], ["O", 0.4311, 0.3881, 0.0223], ["O", 0.1271, 0.9668, 0.6408], ["Zr", 0.8828, 0.5633, 0.6818], ["Sc", 0.759, 0.5574, 0.9446], ["Zr", 0.0559, 0.8362, 0.2196], ["O", 0.6237, 0.1197, 0.2579], ["Sc", 0.0276, 0.6789, 0.9716], ["Sc", 0.7508, 0.8128, 0.771], ["O", 0.1789, 0.0461, 0.4198], ["Sc", 0.0154, 0.1077, 0.3558], ["O", 0.7043, 0.5392, 0.6048], ["O", 0.662, 0.984, 0.7057], ["Sc", 0.8524, 0.5709, 0.2214], ["Sc", 0.3198, 0.9478, 0.3304], ["Sc", 0.2857, 0.818, 0.94], ["Zr", 0.2035, 0.6177, 0.7141], ["O", 0.8928, 0.0236, 0.4872], ["Sc", 0.9912, 0.8668, 0.5716], ["O", 0.6724, 0.3964, 0.0232], ["O", 0.1856, 0.9662, 0.1878], ["O", 0.5045, 0.1509, 0.9878], ["O", 0.2409, 0.2914, 0.5728], ["Zr", 0.1819, 0.3507, 0.3716], ["O", 0.3878, 0.8483, 0.4857], ["O", 0.3919, 0.0896, 0.2138], ["Sc", 0.5473, 0.3137, 0.9031], ["O", 0.0551, 0.4981, 0.7061], ["O", 0.3664, 0.5824, 0.6136], ["O", 0.7992, 0.2845, 0.5669], ["O", 0.3647, 0.6647, 0.8482], ["O", 0.8431, 0.7392, 0.6097], ["O", 0.5853, 0.7711, 0.638], ["O", 0.529, 0.6458, 0.3723], ["Zr", 0.8016, 0.0998, 0.6327], ["O", 0.4631, 0.8607, 0.2165], ["O", 0.9295, 0.5248, 0.495], ["O", 0.9453, 0.8127, 0.0671], ["O", 0.1199, 0.7077, 0.5795], ["Sc", 0.1123, 0.3226, 0.7472], ["O", 0.6444, 0.869, 0.421], ["O", 0.5315, 0.4496, 0.7745], ["O", 0.8964, 0.9502, 0.7226], ["Zr", 0.1198, 0.0919, 0.0774], ["Sc", 0.8377, 0.9639, 0.0596], ["O", 0.2271, 0.4121, 0.1874], ["O", 0.3985, 0.5998, 0.1153], ["Zr", 0.0495, 0.3938, 0.0981], ["O", 0.2578, 0.1947, 0.0158], ["Sc", 0.0518, 0.0313, 0.795], ["O", 0.0423, 0.3225, 0.9199], ["O", 0.8118, 0.4304, 0.8063], ["Sc", 0.6662, 0.3702, 0.6581], ["O", 0.9981, 0.4302, 0.2796], ["O", 0.2423, 0.7565, 0.3162], ["Zr", 0.5279, 0.9487, 0.5652], ["O", 0.3422, 0.281, 0.3468], ["O", 0.0346, 0.265, 0.4538], ["O", 0.2604, 0.4396, 0.7901], ["O", 0.6528, 0.0927, 0.5015], ["O", 0.8864, 0.6699, 0.8395], ["O", 0.7256, 0.9094, 0.9258], ["Sc", 0.3619, 0.2679, 0.1591], ["O", 0.9472, 0.999, 0.2169], ["O", 0.5273, 0.33, 0.5432], ["O", 0.1932, 0.98, 0.9225], ["O", 0.0382, 0.6466, 0.232], ["O", 0.4283, 0.2369, 0.7794], ["Sc", 0.6303, 0.05, 0.8753], ["Sc", 0.0578, 0.637, 0.422], ["Sc", 0.3249, 0.5119, 0.949], ["Zr", 0.7233, 0.2628, 0.1772], ["O", 0.6505, 0.6708, 0.854], ["O", 0.8884, 0.2956, 0.0868], ["Sc", 0.746, 0.0146, 0.3539], ["Zr", 0.3462, 0.0973, 0.8731], ["O", 0.1553, 0.5371, 0.0162], ["Sc", 0.6944, 0.6946, 0.5002], ["O", 0.3896, 0.0067, 0.6995], ["Sc", 0.5173, 0.6338, 0.7413], ["O", 0.44, 0.9407, 0.9535], ["O", 0.1856, 0.7562, 0.0777], ["O", 0.1423, 0.7391, 0.8365], ["Sc", 0.3876, 0.3742, 0.6576], ["Zr", 0.8639, 0.2508, 0.9062], ["O", 0.7783, 0.6931, 0.3335], ["Sc", 0.5486, 0.4865, 0.1421], ["O", 0.4141, 0.074, 0.4687], ["O", 0.9674, 0.0776, 0.9648], ["O", 0.698, 0.9159, 0.181], ["O", 0.7372, 0.1322, 0.0229], ["O", 0.9172, 0.5369, 0.049], ["O", 0.2195, 0.5358, 0.3919], ["O", 0.9476, 0.1888, 0.7424], ["Zr", 0.525, 0.0076, 0.1283], ["O", 0.6799, 0.6237, 0.1243], ["O", 0.6985, 0.2124, 0.7954], ["O", 0.1035, 0.218, 0.2143], ["Sc", 0.3639, 0.6764, 0.4499], ["Zr", 0.6193, 0.7555, 0.2495], ["Sc", 0.5112, 0.216, 0.3985], ["O", 0.004, 0.8165, 0.3959], ["O", 0.7557, 0.4236, 0.282], ["O", 0.1945, 0.1561, 0.7625], ["Zr", 0.2338, 0.6107, 0.1943], ["O", 0.5391, 0.3277, 0.2287], ["O", 0.8365, 0.1968, 0.3168], ["Zr", 0.2567, 0.0906, 0.585]]}, "structure_after_r2scan": {"lattice_angstrom": [[10.89, 0.091, -0.047], [0.091, 11.094, 0.076], [-0.047, 0.076, 10.953]], "sites_fractional": [["Zr", 0.8767, 0.3571, 0.4128], ["O", 0.4309, 0.3854, 0.0251], ["O", 0.1319, 0.9684, 0.6421], ["Zr", 0.8823, 0.5642, 0.6828], ["Sc", 0.7577, 0.5548, 0.9455], ["Zr", 0.0502, 0.8348, 0.2229], ["O", 0.6262, 0.1141, 0.2509], ["Sc", 0.0261, 0.6805, 0.9728], ["Sc", 0.7514, 0.8127, 0.7694], ["O", 0.1806, 0.0497, 0.4222], ["Sc", 0.0177, 0.1075, 0.3498], ["O", 0.7002, 0.544, 0.6097], ["O", 0.6661, 0.9868, 0.7018], ["Sc", 0.8507, 0.5693, 0.2228], ["Sc", 0.3177, 0.9501, 0.3311], ["Sc", 0.2854, 0.8161, 0.9424], ["Zr", 0.205, 0.6188, 0.7177], ["O", 0.8981, 0.0238, 0.4869], ["Sc", 0.9962, 0.8676, 0.5734], ["O", 0.6709, 0.3956, 0.0214], ["O", 0.1717, 0.97, 0.1968], ["O", 0.5077, 0.1445, 0.9815], ["O", 0.2396, 0.2964, 0.5746], ["Zr", 0.1821, 0.3523, 0.3748], ["O", 0.3867, 0.8523, 0.487], ["O", 0.3869, 0.0884, 0.2119], ["Sc", 0.5441, 0.3116, 0.9022], ["O", 0.0566, 0.5002, 0.703], ["O", 0.3667, 0.584, 0.6153], ["O", 0.7979, 0.2848, 0.564], ["O", 0.3659, 0.6635, 0.8496], ["O", 0.8456, 0.739, 0.6093], ["O", 0.5881, 0.7745, 0.6391], ["O", 0.5294, 0.6514, 0.3784], ["Zr", 0.8046, 0.1005, 0.627], ["O", 0.4578, 0.8608, 0.2183], ["O", 0.9249, 0.5229, 0.4927], ["O", 0.9448, 0.815, 0.0664], ["O", 0.1248, 0.7086, 0.5789], ["Sc", 0.1172, 0.3259, 0.7486], ["O", 0.6452, 0.8707, 0.4184], ["O", 0.5324, 0.4491, 0.7753], ["O", 0.9005, 0.9477, 0.7216], ["Zr", 0.1263, 0.094, 0.0722], ["Sc", 0.8367, 0.9643, 0.0593], ["O", 0.226, 0.4108, 0.1892], ["O", 0.399, 0.5949, 0.1219], ["Zr", 0.0489, 0.3933, 0.0967], ["O", 0.2627, 0.1947, 0.0129], ["Sc", 0.0518, 0.0312, 0.7947], ["O", 0.0448, 0.3228, 0.9196], ["O", 0.8143, 0.43, 0.8066], ["Sc", 0.669, 0.3724, 0.6595], ["O", 0.9973, 0.429, 0.2786], ["O", 0.2407, 0.7559, 0.3175], ["Zr", 0.5329, 0.9501, 0.5614], ["O", 0.3418, 0.2776, 0.3493], ["O", 0.0351, 0.2619, 0.4504], ["O", 0.2612, 0.4416, 0.7931], ["O", 0.6562, 0.093, 0.4954], ["O", 0.8864, 0.6679, 0.84], ["O", 0.729, 0.9121, 0.9217], ["Sc", 0.3599, 0.2686, 0.1623], ["O", 0.9262, 0.9907, 0.2299], ["O", 0.5285, 0.3282, 0.5457], ["O", 0.1946, 0.98, 0.9232], ["O", 0.0357, 0.6467, 0.2348], ["O", 0.4229, 0.2409, 0.7802], ["Sc", 0.6358, 0.0543, 0.8701], ["Sc", 0.0552, 0.6361, 0.4258], ["Sc", 0.326, 0.5126, 0.9526], ["Zr", 0.7247, 0.2584, 0.1746], ["O", 0.6514, 0.6724, 0.8541], ["O", 0.8882, 0.298, 0.0844], ["Sc", 0.7517, 0.009, 0.347], ["Zr", 0.3477, 0.0949, 0.8705], ["O", 0.1553, 0.539, 0.0182], ["Sc", 0.6942, 0.6969, 0.4991], ["O", 0.3946, 0.0102, 0.7009], ["Sc", 0.5206, 0.6331, 0.739], ["O", 0.4351, 0.9369, 0.9583], ["O", 0.1852, 0.7569, 0.0808], ["O", 0.141, 0.7407, 0.8375], ["Sc", 0.3886, 0.378, 0.6565], ["Zr", 0.8644, 0.252, 0.9044], ["O", 0.7764, 0.6927, 0.3315], ["Sc", 0.5523, 0.481, 0.1452], ["O", 0.4162, 0.075, 0.4682], ["O", 0.9702, 0.0791, 0.9673], ["O", 0.6918, 0.9097, 0.1735], ["O", 0.7414, 0.1345, 0.0187], ["O", 0.9164, 0.5386, 0.0505], ["O", 0.2185, 0.5353, 0.3928], ["O", 0.9453, 0.1862, 0.7422], ["Zr", 0.5204, 0.0044, 0.1261], ["O", 0.677, 0.621, 0.1241], ["O", 0.6967, 0.217, 0.7933], ["O", 0.1023, 0.2165, 0.2083], ["Sc", 0.3609, 0.6827, 0.4523], ["Zr", 0.6149, 0.7535, 0.2466], ["Sc", 0.5164, 0.2144, 0.401], ["O", 0.0023, 0.8136, 0.3987], ["O", 0.7521, 0.4222, 0.2776], ["O", 0.1931, 0.1559, 0.7618], ["Zr", 0.2319, 0.6094, 0.1977], ["O", 0.5393, 0.3219, 0.2307], ["O", 0.8369, 0.1981, 0.3159], ["Zr", 0.2583, 0.0929, 0.5858]]}, "run_times": ["r²SCAN and HSE06 on the channel's crystal in our DFT code (8 atoms): 26 s on 16 vCPUs (Intel Xeon).", "melt, quench and vibrations of the glass with PET-MAD, 6 runs (108 atoms): 1,836 to 2,384 s each on 4 vCPUs (AMD EPYC).", "r²SCAN relaxation of the glass in our DFT code, 6 runs (108 atoms): 117 to 609 s each on 16 vCPUs (AMD EPYC, Intel Xeon).", "levels of the glass in our DFT code, once with HSE06 and twice with dielectric-dependent PBE0, 6 runs (108 atoms): 247 to 283 s each on 16 vCPUs (AMD EPYC).", "melt and quench of the insulator on the channel with PET-MAD, 10 runs (220 atoms): 997 to 1,579 s each on 16 vCPUs (AMD EPYC).", "r²SCAN relaxation of the stack in our DFT code, 10 runs (220 atoms): 108 to 362 s each on 16 vCPUs (AMD EPYC, Intel Xeon)."]}